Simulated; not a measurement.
{"material": "amorphous SiO₂/largely crystalline HfO₂ with an oxide layer of 75% Ba and 25% Ti", "family": "dipole layers between amorphous silica and largely crystalline hafnia", "design": {"dopant": "Ba", "codopant": "Ti", "share": 25}, "added_cations_1e14_per_cm2": {"Ba": 5.44, "Ti": 1.81}, "method": "Learned potentials made this structure. NEP89 quenched the two films, and PET-MAD relaxed them, and then, with every mass set to 25 u, melted the middle of the stack at 5000 K, held it at 3200 K for 4.5 ps, cooled it to 1400 K in 9 ps and then to 100 K, and relaxed it. r²SCAN at 500 eV (PAW, Γ point, dipole correction) then relaxed it for up to 12 steps, towards 0.12 eV/Å. Atoms tagged 0 stayed where the potentials put them, and those tagged 2 moved as one body. The undoped stacks' and crystalline oxides' values were calculated beforehand in the DFT code, with the same PAW files. A threshold shift is the vacuum step of a blank, which is the same stack with a layer of HfO₂, less this stack's.", "check_against_measurements": "This method missed its check: for six elements, differences between mean shifts were 0.32 V off, where 0.25 was allowed and predicting no change gives 0.44. That supports a large change's direction, and not its size. The other quantities are unchecked. No measured shift was compared for Ba. Measured with Ti alone, in other stacks: about +0.25 V for 1 nm of its oxide (Maeng et al., Applied Physics Letters 96, 082905, 2010).", "limits": "There is no silicon channel, gate metal or fixed charge, and the layer was put at the interface by hand. The potentials have no explicit long-range electrostatics. PET-MAD's energies favour large dipoles more than r²SCAN's do, so it probably exaggerates differences between layers. The slab's free faces can set its gap. The melt's height is fixed by an assumed volume for each oxide, which the added thickness mostly repeats.", "note": "This is one small glass. Its step scatters from glass to glass by 0.6 to 1.2 V, depending on the layer, so only the mean of many is a prediction. A state's shares are as the DFT code divides it among the atoms, and another division would give other shares.", "zero_of_the_shifts": "The blank only adds HfO₂ to HfO₂, which should shift nothing, yet its vacuum step lies 0.26 ± 0.05 V from that of the stack with no layer, for an unknown cause. So the zero of these shifts is unsure by about that much, and those from the blank were mostly more negative than the measured ones.", "threshold_shift_of_all_cells_V": {"mean": -1.033, "standard_error": 0.081, "cells": 127, "mean_from_the_stack_with_no_layer": -0.768}, "r2SCAN": {"vacuum_step_hafnia_less_silica_eV": 0.879, "slab_gap_eV": 3.014, "highest_filled_state_shares": {"O": 0.95, "Si": 0.0, "Hf": 0.04, "Ba": 0.01, "Ti": 0.0}, "lowest_empty_state_shares": {"O": 0.63, "Si": 0.36, "Hf": 0.01, "Ba": 0.01, "Ti": 0.0}, "threshold_shift_V": -1.847, "largest_force_left_eV_per_angstrom": 0.046, "dopants": {"Ba": {"effective_coordination_number": 5.96, "oxygen_bond_angstrom": 2.751, "share_of_its_oxygens_on_Si": 0.4, "share_of_its_oxygens_on_Hf": 0.6}, "Ti": {"effective_coordination_number": 4.53, "oxygen_bond_angstrom": 1.883, "share_of_its_oxygens_on_Si": 0.22, "share_of_its_oxygens_on_Hf": 0.56}}, "Si_O_Si_bridges": 42, "oxygens_on_one_Si": 11, "O_O_bonds": 0}, "structure_from_the_learned_potentials": {"cell_angstrom": [10.5, 10.5, 30.0], "elements": "O O O Si O O Si O O Si Si Si O O Si Si O Si O Si O Si Si Si O O Si O Si O O O Si Si O O Si O O Si O O Si O O O O O O O O O O Si O Si Si O O Si O O O O O O O O Si O O O O Hf Hf O O O O O O O O Hf Hf O O Hf O O O Hf O O O O Hf Hf O O O O Hf O Hf O O O Hf O Hf Hf O O O O O Hf Hf Hf O O O Hf Hf O O Hf O Hf O O O Hf O Hf O O O O Hf O Hf O Ba O Ba O O O Ba Ba Ba O O O O O Ti Ba Ti O", "tags": "011011110011110001000010000011011101011110111101000011001110011110001010212112212221211212111111112222111222212212111221122122111222221121122211111111111111111111", "positions_angstrom": [[9.99, 1.163, 5.556], [9.91, 8.605, 13.953], [3.174, 6.101, 13.001], [6.334, 0.602, 7.346], [10.463, 8.62, 9.524], [6.683, 5.578, 12.277], [7.813, 4.405, 12.019], [6.795, 1.233, 11.228], [8.33, 4.993, 8.049], [7.31, 4.896, 9.313], [0.039, 1.719, 9.458], [4.178, 8.414, 10.017], [9.063, 0.375, 12.91], [0.133, 2.918, 10.544], [10.016, 8.405, 7.937], [2.273, 7.023, 7.166], [2.165, 5.665, 6.268], [6.283, 6.789, 11.251], [5.89, 4.426, 8.633], [10.462, 2.546, 6.346], [2.137, 4.033, 8.338], [7.879, 7.685, 6.123], [2.918, 4.627, 12.388], [8.198, 4.75, 6.432], [9.816, 9.944, 7.436], [5.176, 10.099, 6.794], [4.969, 8.501, 7.016], [7.59, 0.715, 6.328], [1.373, 1.141, 15.782], [7.151, 6.393, 9.935], [8.616, 7.689, 7.561], [0.585, 0.68, 17.181], [0.211, 4.377, 11.288], [10.363, 9.991, 13.327], [2.608, 6.528, 8.692], [7.65, 3.846, 10.476], [9.007, 10.452, 6.111], [1.286, 4.286, 12.481], [3.158, 4.726, 10.73], [7.57, 0.807, 9.989], [0.803, 9.75, 11.921], [3.49, 7.952, 6.572], [3.417, 7.378, 13.994], [6.688, 8.176, 12.039], [9.102, 1.019, 9.788], [5.916, 10.435, 13.306], [8.546, 9.016, 5.36], [9.355, 4.945, 11.984], [6.987, 0.029, 8.711], [0.841, 7.789, 7.216], [8.214, 6.169, 5.589], [1.482, 3.083, 5.985], [4.842, 9.669, 10.878], [5.465, 9.25, 12.331], [6.249, 7.796, 6.278], [5.566, 3.624, 7.234], [2.207, 5.172, 9.502], [4.732, 7.071, 10.808], [1.142, 0.548, 9.71], [2.477, 4.132, 6.753], [10.492, 2.224, 7.928], [7.715, 3.298, 13.131], [4.284, 8.529, 13.15], [2.584, 8.817, 10.08], [4.3, 6.978, 15.266], [5.664, 2.043, 7.546], [4.088, 3.887, 6.606], [4.992, 8.235, 8.605], [1.098, 9.51, 10.33], [6.736, 4.058, 6.185], [0.717, 5.407, 10.133], [9.41, 3.754, 6.002], [3.573, 0.384, 22.627], [8.906, 0.572, 20.504], [2.16, 5.641, 23.112], [1.89, 3.824, 18.895], [2.92, 9.123, 20.899], [8.781, 2.142, 24.591], [8.783, 9.138, 24.592], [2.262, 5.647, 20.945], [1.045, 0.391, 22.826], [6.296, 3.892, 22.827], [0.723, 9.142, 24.638], [6.151, 5.585, 19.091], [10.077, 0.39, 24.219], [2.916, 0.693, 15.669], [7.672, 7.128, 19.066], [2.161, 9.141, 23.112], [8.245, 0.101, 18.683], [8.782, 5.642, 24.594], [2.941, 0.718, 18.772], [8.663, 3.874, 20.486], [7.683, 2.114, 21.036], [0.679, 8.405, 16.718], [7.531, 5.639, 21.026], [10.32, 7.778, 19.263], [3.587, 7.258, 20.399], [7.445, 1.323, 13.489], [8.824, 7.385, 22.634], [3.531, 9.139, 24.585], [8.825, 0.386, 22.635], [0.723, 2.142, 24.64], [10.085, 9.447, 18.016], [5.584, 10.294, 19.733], [0.955, 5.712, 19.156], [6.297, 0.393, 22.826], [3.572, 3.888, 22.628], [1.044, 3.891, 22.824], [4.824, 7.391, 24.213], [10.059, 5.46, 20.601], [7.413, 9.142, 23.119], [2.159, 2.142, 23.111], [8.044, 9.135, 20.923], [5.971, 2.141, 24.64], [7.432, 4.005, 18.967], [9.931, 5.353, 17.83], [9.943, 2.434, 19.868], [4.824, 0.39, 24.212], [10.077, 3.89, 24.218], [1.272, 1.765, 19.166], [4.789, 2.34, 20.39], [1.046, 7.39, 22.826], [6.298, 7.392, 22.828], [3.641, 3.92, 20.268], [4.824, 3.891, 24.213], [5.971, 5.641, 24.64], [1.145, 5.82, 15.341], [6.698, 9.024, 18.668], [4.656, 4.326, 18.433], [7.411, 2.142, 23.118], [3.53, 2.139, 24.582], [3.532, 5.642, 24.583], [0.724, 5.64, 24.638], [10.077, 7.39, 24.218], [7.484, 1.619, 15.333], [8.919, 7.222, 20.603], [3.574, 7.387, 22.627], [2.238, 2.077, 20.939], [0.215, 0.005, 19.743], [8.822, 3.889, 22.635], [7.412, 5.642, 23.12], [5.971, 9.143, 24.64], [3.919, 0.509, 20.498], [2.486, 6.917, 18.725], [6.213, 1.912, 17.895], [5.887, 9.515, 17.008], [3.35, 8.98, 17.073], [9.122, 6.622, 15.519], [8.461, 8.536, 17.225], [1.254, 2.737, 15.689], [9.662, 4.026, 15.34], [3.162, 1.007, 13.165], [3.224, 4.574, 16.116], [3.692, 3.471, 13.135], [2.059, 8.16, 14.347], [6.954, 5.926, 17.034], [0.713, 0.469, 14.352], [5.154, 7.6, 19.114], [0.448, 7.438, 15.185], [6.879, 8.103, 15.092], [8.61, 6.576, 17.299], [4.822, 5.546, 20.675]]}, "structure_after_r2SCAN": {"cell_angstrom": [10.5, 10.5, 30.0], "elements": "O O O Si O O Si O O Si Si Si O O Si Si O Si O Si O Si Si Si O O Si O Si O O O Si Si O O Si O O Si O O Si O O O O O O O O O O Si O Si Si O O Si O O O O O O O O Si O O O O Hf Hf O O O O O O O O Hf Hf O O Hf O O O Hf O O O O Hf Hf O O O O Hf O Hf O O O Hf O Hf Hf O O O O O Hf Hf Hf O O O Hf Hf O O Hf O Hf O O O Hf O Hf O O O O Hf O Hf O Ba O Ba O O O Ba Ba Ba O O O O O Ti Ba Ti O", "tags": "011011110011110001000010000011011101011110111101000011001110011110001010212112212221211212111111112222111222212212111221122122111222221121122211111111111111111111", "positions_angstrom": [[9.99, 1.163, 5.556], [9.955, 8.213, 13.796], [3.399, 5.835, 12.864], [6.334, 0.602, 7.346], [10.466, 8.57, 9.507], [6.751, 5.469, 12.261], [7.856, 4.256, 12.007], [6.824, 1.094, 11.264], [8.33, 4.993, 8.049], [7.31, 4.896, 9.313], [0.06, 1.65, 9.439], [4.219, 8.351, 10.049], [9.078, 0.063, 12.864], [0.174, 2.835, 10.516], [10.016, 8.405, 7.937], [2.273, 7.023, 7.166], [2.165, 5.665, 6.268], [6.336, 6.705, 11.263], [5.89, 4.426, 8.633], [10.462, 2.546, 6.346], [2.137, 4.033, 8.338], [7.879, 7.685, 6.123], [3.036, 4.382, 12.293], [8.198, 4.75, 6.432], [9.816, 9.944, 7.436], [5.176, 10.099, 6.794], [4.969, 8.501, 7.016], [7.59, 0.715, 6.328], [1.509, 0.619, 15.733], [7.206, 6.379, 9.934], [8.616, 7.689, 7.561], [0.715, 0.155, 17.111], [0.279, 4.273, 11.292], [10.372, 9.654, 13.279], [2.608, 6.528, 8.692], [7.669, 3.799, 10.429], [9.007, 10.452, 6.111], [1.395, 4.104, 12.428], [3.226, 4.588, 10.637], [7.602, 0.73, 10.012], [0.846, 9.59, 11.877], [3.49, 7.952, 6.572], [3.509, 7.046, 13.941], [6.784, 8.085, 12.015], [9.121, 0.957, 9.764], [5.95, 10.287, 13.38], [8.546, 9.016, 5.36], [9.41, 4.774, 11.999], [6.987, 0.029, 8.711], [0.841, 7.789, 7.216], [8.214, 6.169, 5.589], [1.482, 3.083, 5.985], [4.844, 9.551, 10.994], [5.535, 9.091, 12.417], [6.249, 7.796, 6.278], [5.566, 3.624, 7.234], [2.237, 5.151, 9.507], [4.794, 6.98, 10.768], [1.154, 0.465, 9.66], [2.477, 4.132, 6.753], [10.492, 2.224, 7.928], [7.742, 3.096, 13.061], [4.464, 8.228, 13.23], [2.628, 8.775, 10.034], [4.323, 6.573, 15.232], [5.664, 2.043, 7.546], [4.088, 3.887, 6.606], [4.992, 8.235, 8.605], [1.132, 9.431, 10.298], [6.736, 4.058, 6.185], [0.763, 5.357, 10.174], [9.41, 3.754, 6.002], [3.752, -0.3, 22.493], [9.091, -0.088, 20.394], [2.34, 4.957, 22.978], [2.058, 3.182, 18.759], [3.098, 8.439, 20.732], [8.961, 1.458, 24.458], [8.963, 8.454, 24.459], [2.429, 4.99, 20.799], [1.225, -0.293, 22.693], [6.476, 3.208, 22.693], [0.903, 8.458, 24.505], [6.334, 4.935, 18.999], [10.256, -0.294, 24.085], [3.001, 0.058, 15.544], [7.865, 6.454, 18.916], [2.341, 8.457, 22.978], [8.422, -0.558, 18.576], [8.962, 4.958, 24.46], [3.116, 0.1, 18.643], [8.823, 3.198, 20.367], [7.847, 1.439, 20.89], [0.833, 7.874, 16.556], [7.693, 4.977, 20.883], [10.489, 7.137, 19.124], [3.762, 6.577, 20.266], [7.525, 1.104, 13.486], [9.004, 6.701, 22.501], [3.711, 8.455, 24.451], [9.004, -0.298, 22.502], [0.902, 1.458, 24.506], [10.242, 8.826, 17.916], [5.727, 9.628, 19.595], [1.131, 5.052, 19.023], [6.477, -0.291, 22.693], [3.751, 3.204, 22.495], [1.223, 3.207, 22.69], [5.004, 6.707, 24.08], [10.214, 4.788, 20.428], [7.592, 8.458, 22.986], [2.339, 1.458, 22.978], [8.202, 8.457, 20.769], [6.15, 1.457, 24.506], [7.634, 3.373, 18.817], [10.156, 4.748, 17.616], [10.109, 1.78, 19.742], [5.004, -0.294, 24.078], [10.256, 3.206, 24.084], [1.436, 1.142, 19.044], [4.966, 1.672, 20.279], [1.226, 6.706, 22.692], [6.477, 6.708, 22.695], [3.817, 3.243, 20.156], [5.004, 3.207, 24.079], [6.151, 4.956, 24.507], [1.329, 5.394, 15.11], [6.878, 8.365, 18.561], [4.846, 3.663, 18.325], [7.591, 1.458, 22.985], [3.709, 1.455, 24.449], [3.711, 4.958, 24.45], [0.904, 4.956, 24.505], [10.256, 6.706, 24.084], [7.729, 1.404, 15.304], [9.091, 6.551, 20.467], [3.753, 6.703, 22.494], [2.415, 1.42, 20.81], [0.396, -0.638, 19.626], [9.001, 3.205, 22.502], [7.592, 4.958, 22.987], [6.151, 8.459, 24.506], [4.08, -0.156, 20.378], [2.683, 6.22, 18.554], [6.368, 1.288, 17.872], [6.066, 8.891, 16.906], [3.499, 8.437, 17.059], [9.276, 6.084, 15.346], [8.619, 7.911, 17.113], [1.524, 2.223, 15.628], [9.876, 3.487, 15.243], [3.172, 0.74, 13.143], [3.378, 4.175, 16.137], [3.798, 3.171, 12.952], [2.109, 7.791, 14.134], [7.13, 5.316, 16.86], [0.712, 0.088, 14.331], [5.352, 6.918, 19.001], [0.552, 6.967, 14.998], [6.998, 7.5, 14.997], [8.783, 5.959, 17.143], [4.998, 4.868, 20.562]]}, "run_times": ["melt and quench of 2 cells with the learned potential PET-MAD, 64 runs (162 atoms): 2,388 to 5,431 s each on 4 vCPUs (AMD EPYC, Intel Xeon).", "r²SCAN relaxation, 127 runs (162 atoms): 102 to 823 s each on 16 vCPUs (AMD EPYC, Intel Xeon).", "HSE06 single point, 4 runs (162 atoms): 502 to 1,070 s each on 16 vCPUs (AMD EPYC, Intel Xeon)."]}